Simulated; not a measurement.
{"material": "amorphous B₂Sr₂O₅ on 4H-SiC", "family": "amorphous insulators on GaN and silicon carbide", "design": {"channel": "4H-SiC", "host": "Sr", "guest": "B", "share": 0.5, "nitrogen": 0}, "what": "one periodic stack of amorphous B₂Sr₂O₅ and 4H-SiC(0001), with two interfaces", "formula": "Sr24B24C120H24O72Si120", "method": "Quenched from the melt with the learned potential PET-MAD, and partly relaxed in r²SCAN with the channel's inner planes held. The barriers use this stack's line-up, HSE06 edges for the channel, and dielectric-dependent PBE0 edges for the vibrating glass. The channel is two mirrored halves, whose backs are capped with hydrogen and face each other across a gap.", "check_against_measurements": {"summary": "Barriers for holes were compared with 18 photoemission values from three groups, mostly of simple oxides on GaN. A change of insulator within one group's values was 0.63 eV off, against 1.03 eV for predicting no change, but among the metal oxides alone it was hardly better than predicting no change. Barriers for electrons failed the same check (1.6 eV off, no better than no change), and oxynitrides, the interface's own dipole and the other properties are unchecked.", "properties": {"barrier for holes": {"bar": "missed, with an error in a change of 0.63 eV, where 0.5 was allowed and predicting no change gives 1.03", "least_change_taken_as_resolved": "0.65 eV"}}, "failed": {"barrier for electrons": "an error in a change of 1.63 eV, against a bar of 0.50 and 1.60 for predicting no change"}}, "known_limit": "Against 12 measured cases on GaN and SiC, ten of this method's conduction edges were within about 0.8 eV, as often high as low. MgO's was about 3 eV too low, and that of an oxide of Al and Ti 1.5 eV too high. So a change in the barrier for electrons between insulators was no better than predicting none.", "caveats": ["By our own rule, a cell is partly crystallised if its cations' strongest Bragg peak is over half a perfect crystal's. Glassy ones have 0.15 to 0.4 of it, and some lie between.", "The hybrid's gaps of these glasses can miss those of real films by about 2 eV either way. Silica's is 9.9 eV against a measured 8.9 (Afanas'ev and Stesmans, 2000), and MgO's barriers on GaN are 2.3 eV for holes and 0.1 for electrons, against a measured 1.2 and 2.8 (Supardan and colleagues, 2019)."], "quench_ps": 13.8, "partly_crystallised": false, "strongest_bragg_peak_of_the_cations": 0.184, "barriers_ev": {"electrons": 1.721, "holes": 1.87}, "r2scan_gap_at_one_k_point_ev": 1.479, "largest_force_left_ev_angstrom": 0.095, "structure_from_learned_potential": {"lattice_angstrom": [[9.228, 5.328, 0.0], [-9.228, 5.328, 0.0], [0.0, 0.0, 50.741]], "sites_fractional": [["Si", 0.9929, 0.4995, 0.5391], ["Si", 0.1635, 0.8306, 0.5431], ["Si", 0.0023, 0.0021, 0.5424], ["Si", 0.1712, 0.3385, 0.5381], ["Si", 0.3308, 0.6636, 0.54], ["Si", 0.3333, 0.1686, 0.5428], ["Si", 0.4935, 0.5019, 0.5392], ["Si", 0.6657, 0.8316, 0.5435], ["Si", 0.496, 0.9963, 0.5428], ["Si", 0.6673, 0.3411, 0.5388], ["Si", 0.832, 0.6628, 0.5391], ["Si", 0.833, 0.1653, 0.5324], ["C", 0.1637, 0.6647, 0.5285], ["C", 0.332, 0.9999, 0.5295], ["C", 0.1671, 0.1679, 0.5284], ["C", 0.3323, 0.5025, 0.5253], ["C", 0.4997, 0.8329, 0.5292], ["C", 0.498, 0.3346, 0.5281], ["C", 0.6657, 0.6671, 0.5285], ["C", 0.8324, 0.9976, 0.5284], ["C", 0.6648, 0.1677, 0.5289], ["C", 0.8318, 0.4999, 0.5253], ["C", 0.9988, 0.8338, 0.5287], ["C", 0.9998, 0.3345, 0.5274], ["Si", 0.1663, 0.6671, 0.491], ["Si", 0.3325, 0.9995, 0.4917], ["Si", 0.1674, 0.1662, 0.491], ["Si", 0.3337, 0.5008, 0.4894], ["Si", 0.4996, 0.8329, 0.4914], ["Si", 0.4991, 0.3335, 0.4907], ["Si", 0.6662, 0.667, 0.4909], ["Si", 0.8331, 0.9982, 0.4903], ["Si", 0.6651, 0.1663, 0.4901], ["Si", 0.8332, 0.5006, 0.4893], ["Si", 0.0006, 0.8339, 0.4912], ["Si", 0.0008, 0.3343, 0.4895], ["C", 0.1667, 0.5, 0.4782], ["C", 0.3333, 0.8333, 0.4782], ["C", 0.1667, 1.0, 0.4782], ["C", 0.3333, 0.3333, 0.4782], ["C", 0.5, 0.6667, 0.4782], ["C", 0.5, 0.1667, 0.4782], ["C", 0.6667, 0.5, 0.4782], ["C", 0.8333, 0.8333, 0.4782], ["C", 0.6667, 1.0, 0.4782], ["C", 0.8333, 0.3333, 0.4782], ["C", 0.0, 0.6667, 0.4782], ["C", 0.0, 0.1667, 0.4782], ["Si", 0.1667, 0.5, 0.4408], ["Si", 0.3333, 0.8333, 0.4408], ["Si", 0.1667, 1.0, 0.4408], ["Si", 0.3333, 0.3333, 0.4408], ["Si", 0.5, 0.6667, 0.4408], ["Si", 0.5, 0.1667, 0.4408], ["Si", 0.6667, 0.5, 0.4408], ["Si", 0.8333, 0.8333, 0.4408], ["Si", 0.6667, 1.0, 0.4408], ["Si", 0.8333, 0.3333, 0.4408], ["Si", 0.0, 0.6667, 0.4408], ["Si", 0.0, 0.1667, 0.4408], ["C", 0.1667, 0.6667, 0.4284], ["C", 0.3333, 0.0, 0.4284], ["C", 0.1667, 0.1667, 0.4284], ["C", 0.3333, 0.5, 0.4284], ["C", 0.5, 0.8333, 0.4284], ["C", 0.5, 0.3333, 0.4284], ["C", 0.6667, 0.6667, 0.4284], ["C", 0.8333, 0.0, 0.4284], ["C", 0.6667, 0.1667, 0.4284], ["C", 0.8333, 0.5, 0.4284], ["C", 0.0, 0.8333, 0.4284], ["C", 0.0, 0.3333, 0.4284], ["Si", 0.1667, 0.6667, 0.3912], ["Si", 0.3333, 0.0, 0.3912], ["Si", 0.1667, 0.1667, 0.3912], ["Si", 0.3333, 0.5, 0.3912], ["Si", 0.5, 0.8333, 0.3912], ["Si", 0.5, 0.3333, 0.3912], ["Si", 0.6667, 0.6667, 0.3912], ["Si", 0.8333, 0.0, 0.3912], ["Si", 0.6667, 0.1667, 0.3912], ["Si", 0.8333, 0.5, 0.3912], ["Si", 0.0, 0.8333, 0.3912], ["Si", 0.0, 0.3333, 0.3912], ["C", 1.0, 0.5, 0.3789], ["C", 0.1667, 0.8333, 0.3789], ["C", 0.0, 0.0, 0.3789], ["C", 0.1667, 0.3333, 0.3789], ["C", 0.3333, 0.6667, 0.3789], ["C", 0.3333, 0.1667, 0.3789], ["C", 0.5, 0.5, 0.3789], ["C", 0.6667, 0.8333, 0.3789], ["C", 0.5, 1.0, 0.3789], ["C", 0.6667, 0.3333, 0.3789], ["C", 0.8333, 0.6667, 0.3789], ["C", 0.8333, 0.1667, 0.3789], ["Si", 1.0, 0.5, 0.3416], ["Si", 0.1667, 0.8333, 0.3416], ["Si", 0.0, 0.0, 0.3416], ["Si", 0.1667, 0.3333, 0.3416], ["Si", 0.3333, 0.6667, 0.3416], ["Si", 0.3333, 0.1667, 0.3416], ["Si", 0.5, 0.5, 0.3416], ["Si", 0.6667, 0.8333, 0.3416], ["Si", 0.5, 1.0, 0.3416], ["Si", 0.6667, 0.3333, 0.3416], ["Si", 0.8333, 0.6667, 0.3416], ["Si", 0.8333, 0.1667, 0.3416], ["C", 0.1667, 0.6667, 0.3292], ["C", 0.3333, 0.0, 0.3292], ["C", 0.1667, 0.1667, 0.3292], ["C", 0.3333, 0.5, 0.3292], ["C", 0.5, 0.8333, 0.3292], ["C", 0.5, 0.3333, 0.3292], ["C", 0.6667, 0.6667, 0.3292], ["C", 0.8333, 0.0, 0.3292], ["C", 0.6667, 0.1667, 0.3292], ["C", 0.8333, 0.5, 0.3292], ["C", 0.0, 0.8333, 0.3292], ["C", 0.0, 0.3333, 0.3292], ["H", 0.1667, 0.6667, 0.3081], ["H", 0.3333, 0.0, 0.3081], ["H", 0.1667, 0.1667, 0.3081], ["H", 0.3333, 0.5, 0.3081], ["H", 0.5, 0.8333, 0.3081], ["H", 0.5, 0.3333, 0.3081], ["H", 0.6667, 0.6667, 0.3081], ["H", 0.8333, 0.0, 0.3081], ["H", 0.6667, 0.1667, 0.3081], ["H", 0.8333, 0.5, 0.3081], ["H", 0.0, 0.8333, 0.3081], ["H", 0.0, 0.3333, 0.3081], ["Si", 0.9934, 0.5038, 0.0], ["Si", 0.1699, 0.8351, 0.0009], ["Si", 0.0053, 0.0053, 0.0011], ["Si", 0.1717, 0.3395, 0.0013], ["Si", 0.3341, 0.6763, 0.9996], ["Si", 0.3293, 0.1656, 0.0008], ["Si", 0.4958, 0.5013, 0.0], ["Si", 0.6709, 0.8376, 0.9975], ["Si", 0.4967, 0.9988, 0.0003], ["Si", 0.6695, 0.339, 0.0006], ["Si", 0.831, 0.6636, 1.0], ["Si", 0.8365, 0.1703, 0.9968], ["C", 0.1644, 0.6667, 0.0125], ["C", 0.3331, 0.0022, 0.0134], ["C", 0.1681, 0.1716, 0.0136], ["C", 0.3344, 0.5079, 0.0126], ["C", 0.5031, 0.8362, 0.0122], ["C", 0.4982, 0.3341, 0.0115], ["C", 0.6655, 0.6673, 0.0112], ["C", 0.8365, 0.0043, 0.0112], ["C", 0.6671, 0.1679, 0.0106], ["C", 0.8318, 0.5017, 0.0142], ["C", 1.0, 0.8337, 0.0115], ["C", 0.0008, 0.3374, 0.0108], ["Si", 0.1662, 0.6663, 0.0497], ["Si", 0.3334, 0.0004, 0.0501], ["Si", 0.1667, 0.1675, 0.0503], ["Si", 0.3338, 0.5022, 0.0498], ["Si", 0.5009, 0.8336, 0.0493], ["Si", 0.4998, 0.3335, 0.0494], ["Si", 0.6663, 0.6669, 0.0491], ["Si", 0.8334, 0.001, 0.0489], ["Si", 0.667, 0.1665, 0.0489], ["Si", 0.8332, 0.5004, 0.0504], ["Si", 0.9998, 0.8329, 0.0494], ["Si", 0.9996, 0.3337, 0.049], ["C", 0.1667, 0.5, 0.0619], ["C", 0.3333, 0.8333, 0.0619], ["C", 0.1667, 1.0, 0.0619], ["C", 0.3333, 0.3333, 0.0619], ["C", 0.5, 0.6667, 0.0619], ["C", 0.5, 0.1667, 0.0619], ["C", 0.6667, 0.5, 0.0619], ["C", 0.8333, 0.8333, 0.0619], ["C", 0.6667, 1.0, 0.0619], ["C", 0.8333, 0.3333, 0.0619], ["C", 0.0, 0.6667, 0.0619], ["C", 0.0, 0.1667, 0.0619], ["Si", 0.1667, 0.5, 0.0992], ["Si", 0.3333, 0.8333, 0.0992], ["Si", 0.1667, 1.0, 0.0992], ["Si", 0.3333, 0.3333, 0.0992], ["Si", 0.5, 0.6667, 0.0992], ["Si", 0.5, 0.1667, 0.0992], ["Si", 0.6667, 0.5, 0.0992], ["Si", 0.8333, 0.8333, 0.0992], ["Si", 0.6667, 1.0, 0.0992], ["Si", 0.8333, 0.3333, 0.0992], ["Si", 0.0, 0.6667, 0.0992], ["Si", 0.0, 0.1667, 0.0992], ["C", 0.1667, 0.6667, 0.1117], ["C", 0.3333, 0.0, 0.1117], ["C", 0.1667, 0.1667, 0.1117], ["C", 0.3333, 0.5, 0.1117], ["C", 0.5, 0.8333, 0.1117], ["C", 0.5, 0.3333, 0.1117], ["C", 0.6667, 0.6667, 0.1117], ["C", 0.8333, 0.0, 0.1117], ["C", 0.6667, 0.1667, 0.1117], ["C", 0.8333, 0.5, 0.1117], ["C", 0.0, 0.8333, 0.1117], ["C", 0.0, 0.3333, 0.1117], ["Si", 0.1667, 0.6667, 0.1489], ["Si", 0.3333, 0.0, 0.1489], ["Si", 0.1667, 0.1667, 0.1489], ["Si", 0.3333, 0.5, 0.1489], ["Si", 0.5, 0.8333, 0.1489], ["Si", 0.5, 0.3333, 0.1489], ["Si", 0.6667, 0.6667, 0.1489], ["Si", 0.8333, 0.0, 0.1489], ["Si", 0.6667, 0.1667, 0.1489], ["Si", 0.8333, 0.5, 0.1489], ["Si", 0.0, 0.8333, 0.1489], ["Si", 0.0, 0.3333, 0.1489], ["C", 1.0, 0.5, 0.1612], ["C", 0.1667, 0.8333, 0.1612], ["C", 0.0, 0.0, 0.1612], ["C", 0.1667, 0.3333, 0.1612], ["C", 0.3333, 0.6667, 0.1612], ["C", 0.3333, 0.1667, 0.1612], ["C", 0.5, 0.5, 0.1612], ["C", 0.6667, 0.8333, 0.1612], ["C", 0.5, 1.0, 0.1612], ["C", 0.6667, 0.3333, 0.1612], ["C", 0.8333, 0.6667, 0.1612], ["C", 0.8333, 0.1667, 0.1612], ["Si", 1.0, 0.5, 0.1985], ["Si", 0.1667, 0.8333, 0.1985], ["Si", 0.0, 0.0, 0.1985], ["Si", 0.1667, 0.3333, 0.1985], ["Si", 0.3333, 0.6667, 0.1985], ["Si", 0.3333, 0.1667, 0.1985], ["Si", 0.5, 0.5, 0.1985], ["Si", 0.6667, 0.8333, 0.1985], ["Si", 0.5, 1.0, 0.1985], ["Si", 0.6667, 0.3333, 0.1985], ["Si", 0.8333, 0.6667, 0.1985], ["Si", 0.8333, 0.1667, 0.1985], ["C", 0.1667, 0.6667, 0.2109], ["C", 0.3333, 0.0, 0.2109], ["C", 0.1667, 0.1667, 0.2109], ["C", 0.3333, 0.5, 0.2109], ["C", 0.5, 0.8333, 0.2109], ["C", 0.5, 0.3333, 0.2109], ["C", 0.6667, 0.6667, 0.2109], ["C", 0.8333, 0.0, 0.2109], ["C", 0.6667, 0.1667, 0.2109], ["C", 0.8333, 0.5, 0.2109], ["C", 0.0, 0.8333, 0.2109], ["C", 0.0, 0.3333, 0.2109], ["H", 0.1667, 0.6667, 0.232], ["H", 0.3333, 0.0, 0.232], ["H", 0.1667, 0.1667, 0.232], ["H", 0.3333, 0.5, 0.232], ["H", 0.5, 0.8333, 0.232], ["H", 0.5, 0.3333, 0.232], ["H", 0.6667, 0.6667, 0.232], ["H", 0.8333, 0.0, 0.232], ["H", 0.6667, 0.1667, 0.232], ["H", 0.8333, 0.5, 0.232], ["H", 0.0, 0.8333, 0.232], ["H", 0.0, 0.3333, 0.232], ["Sr", 0.099, 0.7696, 0.7216], ["B", 0.0255, 0.8051, 0.8642], ["B", 0.5393, 0.5675, 0.649], ["O", 0.3034, 0.1525, 0.9684], ["O", 0.0374, 0.0181, 0.9687], ["B", 0.3751, 0.2793, 0.6588], ["Sr", 0.4781, 0.1332, 0.7043], ["O", 0.16, 0.0692, 0.929], ["B", 0.4917, 0.9249, 0.7413], ["O", 0.8276, 0.7988, 0.9118], ["O", 0.0112, 0.5386, 0.7554], ["O", 0.4021, 0.7872, 0.8915], ["O", 0.519, 0.048, 0.8886], ["O", 0.0962, 0.8455, 0.6355], ["Sr", 0.56, 0.6892, 0.9286], ["O", 0.5682, 0.3202, 0.9149], ["O", 0.0319, 0.1884, 0.7444], ["O", 0.3268, 0.6366, 0.5723], ["O", 0.2866, 0.7871, 0.6379], ["O", 0.2039, 0.855, 0.6773], ["O", 0.4655, 0.9749, 0.9683], ["Sr", 0.0405, 0.7805, 0.9284], ["O", 0.7374, 0.8267, 0.7921], ["O", 0.6719, 0.8514, 0.7038], ["O", 0.9544, 0.4811, 0.5709], ["O", 0.6535, 0.6275, 0.6313], ["O", 0.3395, 0.182, 0.5746], ["Sr", 0.3233, 0.9938, 0.6055], ["O", 0.1221, 0.8841, 0.8832], ["Sr", 0.4114, 0.7813, 0.6838], ["O", 0.8498, 0.6092, 0.7019], ["B", 0.0511, 0.0946, 0.7331], ["Sr", 0.8408, 0.7036, 0.8112], ["O", 0.8294, 0.6282, 0.5708], ["Sr", 0.7407, 0.1931, 0.594], ["O", 0.3316, 0.2213, 0.6828], ["Sr", 0.6945, 0.7417, 0.7489], ["B", 0.8963, 0.5617, 0.7554], ["O", 0.8707, 0.1051, 0.6935], ["B", 0.5283, 0.9334, 0.8964], ["O", 0.7709, 0.456, 0.7409], ["Sr", 0.5715, 0.893, 0.7999], ["O", 0.3229, 0.457, 0.9294], ["O", 0.6063, 0.0649, 0.7413], ["B", 0.8313, 0.5006, 0.5819], ["O", 0.0085, 0.4083, 0.8609], ["B", 0.5217, 0.4978, 0.7881], ["O", 0.5612, 0.0352, 0.6701], ["O", 0.7036, 0.0269, 0.6343], ["O", 0.3671, 0.8899, 0.7267], ["B", 0.3316, 0.4291, 0.9544], ["O", 0.6834, 0.8417, 0.9661], ["O", 0.1587, 0.8183, 0.5745], ["B", 0.0852, 0.5322, 0.6799], ["B", 0.1724, 0.0839, 0.955], ["B", 0.618, 0.0869, 0.6464], ["O", 0.4539, 0.5185, 0.7696], ["B", 0.7667, 0.9789, 0.6975], ["O", 0.9234, 0.012, 0.6357], ["B", 0.3232, 0.499, 0.5814], ["O", 0.6949, 0.3667, 0.9687], ["O", 0.5967, 0.1813, 0.6312], ["O", 0.1597, 0.6425, 0.9076], ["O", 0.8974, 0.6817, 0.7642], ["O", 0.6352, 0.9377, 0.9115], ["B", 0.9572, 0.329, 0.8806], ["B", 0.3322, 0.8431, 0.9586], ["B", 0.2926, 0.7559, 0.9098], ["O", 0.1871, 0.3728, 0.5697], ["O", 0.6798, 0.5587, 0.898], ["Sr", 0.3412, 0.1183, 0.8952], ["O", 0.9151, 0.2564, 0.9021], ["Sr", 0.1355, 0.2053, 0.6056], ["O", 0.3359, 0.7113, 0.8113], ["O", 0.0163, 0.4997, 0.6585], ["O", 0.8323, 0.4957, 0.6091], ["Sr", 0.1102, 0.5613, 0.6118], ["O", 0.3164, 0.4884, 0.6085], ["O", 0.4701, 0.6329, 0.6578], ["O", 0.962, 0.5085, 0.9677], ["O", 0.8124, 0.4967, 0.9295], ["O", 0.4593, 0.5021, 0.5708], ["O", 0.828, 0.6352, 0.9678], ["Sr", 0.2654, 0.6015, 0.7703], ["Sr", 0.8871, 0.8052, 0.6064], ["Sr", 0.7718, 0.4793, 0.6567], ["O", 0.8452, 0.1796, 0.9648], ["Sr", 0.8756, 0.021, 0.9318], ["O", 0.1976, 0.8388, 0.9688], ["B", 0.7968, 0.6992, 0.8931], ["O", 0.4656, 0.4896, 0.9675], ["O", 0.0011, 0.0092, 0.5738], ["B", 0.8601, 0.0942, 0.6323], ["Sr", 0.5135, 0.7596, 0.613], ["O", 0.1546, 0.5675, 0.7012], ["O", 0.7188, 0.3492, 0.6991], ["O", 0.0668, 0.9962, 0.7219], ["O", 0.5097, 0.0048, 0.5745], ["B", 0.8185, 0.4996, 0.9583], ["B", 0.778, 0.4763, 0.7131], ["Sr", 0.8501, 0.2627, 0.7313], ["Sr", 0.0815, 0.4358, 0.9352], ["O", 0.4944, 0.8145, 0.7552], ["B", 0.6811, 0.4529, 0.9143], ["O", 0.6886, 0.3655, 0.5711], ["O", 0.199, 0.3513, 0.9687], ["Sr", 0.0914, 0.0198, 0.6703], ["O", 0.3094, 0.2046, 0.636], ["O", 0.6786, 0.8342, 0.5749], ["O", 0.5971, 0.4837, 0.8055], ["O", 0.8709, 0.7207, 0.8698], ["O", 0.502, 0.4197, 0.6554], ["O", 0.9344, 0.232, 0.6226], ["B", 0.193, 0.8249, 0.6507], ["O", 0.0591, 0.7832, 0.8397], ["Sr", 0.2059, 0.6744, 0.8502], ["Sr", 0.523, 0.3843, 0.6056], ["Sr", 0.6439, 0.1609, 0.9342], ["O", 0.3307, 0.7056, 0.9671], ["O", 0.3308, 0.8577, 0.9302]]}, "structure_after_r2scan": {"lattice_angstrom": [[9.228, 5.328, 0.0], [-9.228, 5.328, 0.0], [0.0, 0.0, 50.741]], "sites_fractional": [["Si", 0.9939, 0.4983, 0.5388], ["Si", 0.1647, 0.8294, 0.5433], ["Si", 0.003, 0.001, 0.5426], ["Si", 0.1715, 0.3369, 0.5382], ["Si", 0.3317, 0.663, 0.54], ["Si", 0.3341, 0.1676, 0.5427], ["Si", 0.4944, 0.5011, 0.5389], ["Si", 0.6664, 0.8305, 0.5434], ["Si", 0.4986, 0.9966, 0.5427], ["Si", 0.6683, 0.3385, 0.5387], ["Si", 0.8319, 0.6607, 0.5394], ["Si", 0.8333, 0.1638, 0.5321], ["C", 0.1647, 0.6641, 0.5285], ["C", 0.3328, 0.9989, 0.5297], ["C", 0.1676, 0.1668, 0.5284], ["C", 0.3325, 0.5014, 0.5253], ["C", 0.5002, 0.8321, 0.5292], ["C", 0.4991, 0.3337, 0.5282], ["C", 0.6664, 0.666, 0.5285], ["C", 0.8331, 0.9967, 0.5285], ["C", 0.6654, 0.1664, 0.5283], ["C", 0.8324, 0.4988, 0.5253], ["C", 0.9992, 0.8322, 0.5292], ["C", 0.0003, 0.3331, 0.5273], ["Si", 0.1664, 0.6671, 0.491], ["Si", 0.3325, 0.999, 0.4919], ["Si", 0.1675, 0.166, 0.4911], ["Si", 0.3337, 0.5005, 0.4895], ["Si", 0.4995, 0.8325, 0.4915], ["Si", 0.4994, 0.3335, 0.4908], ["Si", 0.6663, 0.6667, 0.491], ["Si", 0.8332, 0.9981, 0.4903], ["Si", 0.6653, 0.1661, 0.4899], ["Si", 0.8332, 0.5006, 0.4894], ["Si", 0.0007, 0.8336, 0.4915], ["Si", 0.0008, 0.3339, 0.4894], ["C", 0.1667, 0.5, 0.4782], ["C", 0.3333, 0.8333, 0.4782], ["C", 0.1667, 1.0, 0.4782], ["C", 0.3333, 0.3333, 0.4782], ["C", 0.5, 0.6667, 0.4782], ["C", 0.5, 0.1667, 0.4782], ["C", 0.6667, 0.5, 0.4782], ["C", 0.8333, 0.8333, 0.4782], ["C", 0.6667, 1.0, 0.4782], ["C", 0.8333, 0.3333, 0.4782], ["C", 0.0, 0.6667, 0.4782], ["C", 0.0, 0.1667, 0.4782], ["Si", 0.1667, 0.5, 0.4408], ["Si", 0.3333, 0.8333, 0.4408], ["Si", 0.1667, 1.0, 0.4408], ["Si", 0.3333, 0.3333, 0.4408], ["Si", 0.5, 0.6667, 0.4408], ["Si", 0.5, 0.1667, 0.4408], ["Si", 0.6667, 0.5, 0.4408], ["Si", 0.8333, 0.8333, 0.4408], ["Si", 0.6667, 1.0, 0.4408], ["Si", 0.8333, 0.3333, 0.4408], ["Si", 0.0, 0.6667, 0.4408], ["Si", 0.0, 0.1667, 0.4408], ["C", 0.1667, 0.6667, 0.4284], ["C", 0.3333, 0.0, 0.4284], ["C", 0.1667, 0.1667, 0.4284], ["C", 0.3333, 0.5, 0.4284], ["C", 0.5, 0.8333, 0.4284], ["C", 0.5, 0.3333, 0.4284], ["C", 0.6667, 0.6667, 0.4284], ["C", 0.8333, 0.0, 0.4284], ["C", 0.6667, 0.1667, 0.4284], ["C", 0.8333, 0.5, 0.4284], ["C", 0.0, 0.8333, 0.4284], ["C", 0.0, 0.3333, 0.4284], ["Si", 0.1667, 0.6667, 0.3912], ["Si", 0.3333, 0.0, 0.3912], ["Si", 0.1667, 0.1667, 0.3912], ["Si", 0.3333, 0.5, 0.3912], ["Si", 0.5, 0.8333, 0.3912], ["Si", 0.5, 0.3333, 0.3912], ["Si", 0.6667, 0.6667, 0.3912], ["Si", 0.8333, 0.0, 0.3912], ["Si", 0.6667, 0.1667, 0.3912], ["Si", 0.8333, 0.5, 0.3912], ["Si", 0.0, 0.8333, 0.3912], ["Si", 0.0, 0.3333, 0.3912], ["C", 1.0, 0.5, 0.3789], ["C", 0.1667, 0.8333, 0.3789], ["C", 0.0, 0.0, 0.3789], ["C", 0.1667, 0.3333, 0.3789], ["C", 0.3333, 0.6667, 0.3789], ["C", 0.3333, 0.1667, 0.3789], ["C", 0.5, 0.5, 0.3789], ["C", 0.6667, 0.8333, 0.3789], ["C", 0.5, 1.0, 0.3789], ["C", 0.6667, 0.3333, 0.3789], ["C", 0.8333, 0.6667, 0.3789], ["C", 0.8333, 0.1667, 0.3789], ["Si", 1.0, 0.5, 0.3416], ["Si", 0.1667, 0.8333, 0.3416], ["Si", 0.0, 0.0, 0.3416], ["Si", 0.1667, 0.3333, 0.3416], ["Si", 0.3333, 0.6667, 0.3416], ["Si", 0.3333, 0.1667, 0.3416], ["Si", 0.5, 0.5, 0.3416], ["Si", 0.6667, 0.8333, 0.3416], ["Si", 0.5, 1.0, 0.3416], ["Si", 0.6667, 0.3333, 0.3416], ["Si", 0.8333, 0.6667, 0.3416], ["Si", 0.8333, 0.1667, 0.3416], ["C", 0.1667, 0.6667, 0.3292], ["C", 0.3333, 0.0, 0.3292], ["C", 0.1667, 0.1667, 0.3292], ["C", 0.3333, 0.5, 0.3292], ["C", 0.5, 0.8333, 0.3292], ["C", 0.5, 0.3333, 0.3292], ["C", 0.6667, 0.6667, 0.3292], ["C", 0.8333, 0.0, 0.3292], ["C", 0.6667, 0.1667, 0.3292], ["C", 0.8333, 0.5, 0.3292], ["C", 0.0, 0.8333, 0.3292], ["C", 0.0, 0.3333, 0.3292], ["H", 0.1667, 0.6667, 0.3081], ["H", 0.3333, 0.0, 0.3081], ["H", 0.1667, 0.1667, 0.3081], ["H", 0.3333, 0.5, 0.3081], ["H", 0.5, 0.8333, 0.3081], ["H", 0.5, 0.3333, 0.3081], ["H", 0.6667, 0.6667, 0.3081], ["H", 0.8333, 0.0, 0.3081], ["H", 0.6667, 0.1667, 0.3081], ["H", 0.8333, 0.5, 0.3081], ["H", 0.0, 0.8333, 0.3081], ["H", 0.0, 0.3333, 0.3081], ["Si", 0.9935, 0.5016, 0.0002], ["Si", 0.1692, 0.8324, 0.001], ["Si", 0.0051, 0.0024, 0.0009], ["Si", 0.1709, 0.3366, 0.0014], ["Si", 0.3335, 0.6727, 0.0001], ["Si", 0.3292, 0.1634, 0.0009], ["Si", 0.4954, 0.4989, 0.0001], ["Si", 0.6706, 0.8346, 0.9976], ["Si", 0.4955, 0.9953, 0.0005], ["Si", 0.6688, 0.336, 0.0006], ["Si", 0.83, 0.6607, 0.9997], ["Si", 0.8366, 0.1676, 0.9967], ["C", 0.1639, 0.6645, 0.0128], ["C", 0.3327, 0.0002, 0.0134], ["C", 0.1676, 0.1691, 0.0136], ["C", 0.3339, 0.505, 0.0127], ["C", 0.5031, 0.8338, 0.0124], ["C", 0.4981, 0.3321, 0.0115], ["C", 0.6652, 0.6649, 0.0112], ["C", 0.8364, 0.0019, 0.0111], ["C", 0.6664, 0.1651, 0.0105], ["C", 0.8312, 0.4994, 0.0142], ["C", 0.9991, 0.8309, 0.0114], ["C", 0.0006, 0.3353, 0.0109], ["Si", 0.1659, 0.6658, 0.0498], ["Si", 0.3333, 0.0001, 0.05], ["Si", 0.1666, 0.167, 0.0502], ["Si", 0.3336, 0.5018, 0.0498], ["Si", 0.501, 0.8332, 0.0494], ["Si", 0.4997, 0.333, 0.0494], ["Si", 0.6662, 0.6663, 0.049], ["Si", 0.8336, 0.0006, 0.0488], ["Si", 0.6667, 0.1658, 0.0488], ["Si", 0.8331, 0.5001, 0.0503], ["Si", 0.9994, 0.8323, 0.0493], ["Si", 0.9997, 0.3334, 0.049], ["C", 0.1667, 0.5, 0.0619], ["C", 0.3333, 0.8333, 0.0619], ["C", 0.1667, 1.0, 0.0619], ["C", 0.3333, 0.3333, 0.0619], ["C", 0.5, 0.6667, 0.0619], ["C", 0.5, 0.1667, 0.0619], ["C", 0.6667, 0.5, 0.0619], ["C", 0.8333, 0.8333, 0.0619], ["C", 0.6667, 1.0, 0.0619], ["C", 0.8333, 0.3333, 0.0619], ["C", 0.0, 0.6667, 0.0619], ["C", 0.0, 0.1667, 0.0619], ["Si", 0.1667, 0.5, 0.0992], ["Si", 0.3333, 0.8333, 0.0992], ["Si", 0.1667, 1.0, 0.0992], ["Si", 0.3333, 0.3333, 0.0992], ["Si", 0.5, 0.6667, 0.0992], ["Si", 0.5, 0.1667, 0.0992], ["Si", 0.6667, 0.5, 0.0992], ["Si", 0.8333, 0.8333, 0.0992], ["Si", 0.6667, 1.0, 0.0992], ["Si", 0.8333, 0.3333, 0.0992], ["Si", 0.0, 0.6667, 0.0992], ["Si", 0.0, 0.1667, 0.0992], ["C", 0.1667, 0.6667, 0.1117], ["C", 0.3333, 0.0, 0.1117], ["C", 0.1667, 0.1667, 0.1117], ["C", 0.3333, 0.5, 0.1117], ["C", 0.5, 0.8333, 0.1117], ["C", 0.5, 0.3333, 0.1117], ["C", 0.6667, 0.6667, 0.1117], ["C", 0.8333, 0.0, 0.1117], ["C", 0.6667, 0.1667, 0.1117], ["C", 0.8333, 0.5, 0.1117], ["C", 0.0, 0.8333, 0.1117], ["C", 0.0, 0.3333, 0.1117], ["Si", 0.1667, 0.6667, 0.1489], ["Si", 0.3333, 0.0, 0.1489], ["Si", 0.1667, 0.1667, 0.1489], ["Si", 0.3333, 0.5, 0.1489], ["Si", 0.5, 0.8333, 0.1489], ["Si", 0.5, 0.3333, 0.1489], ["Si", 0.6667, 0.6667, 0.1489], ["Si", 0.8333, 0.0, 0.1489], ["Si", 0.6667, 0.1667, 0.1489], ["Si", 0.8333, 0.5, 0.1489], ["Si", 0.0, 0.8333, 0.1489], ["Si", 0.0, 0.3333, 0.1489], ["C", 1.0, 0.5, 0.1612], ["C", 0.1667, 0.8333, 0.1612], ["C", 0.0, 0.0, 0.1612], ["C", 0.1667, 0.3333, 0.1612], ["C", 0.3333, 0.6667, 0.1612], ["C", 0.3333, 0.1667, 0.1612], ["C", 0.5, 0.5, 0.1612], ["C", 0.6667, 0.8333, 0.1612], ["C", 0.5, 1.0, 0.1612], ["C", 0.6667, 0.3333, 0.1612], ["C", 0.8333, 0.6667, 0.1612], ["C", 0.8333, 0.1667, 0.1612], ["Si", 1.0, 0.5, 0.1985], ["Si", 0.1667, 0.8333, 0.1985], ["Si", 0.0, 0.0, 0.1985], ["Si", 0.1667, 0.3333, 0.1985], ["Si", 0.3333, 0.6667, 0.1985], ["Si", 0.3333, 0.1667, 0.1985], ["Si", 0.5, 0.5, 0.1985], ["Si", 0.6667, 0.8333, 0.1985], ["Si", 0.5, 1.0, 0.1985], ["Si", 0.6667, 0.3333, 0.1985], ["Si", 0.8333, 0.6667, 0.1985], ["Si", 0.8333, 0.1667, 0.1985], ["C", 0.1667, 0.6667, 0.2109], ["C", 0.3333, 0.0, 0.2109], ["C", 0.1667, 0.1667, 0.2109], ["C", 0.3333, 0.5, 0.2109], ["C", 0.5, 0.8333, 0.2109], ["C", 0.5, 0.3333, 0.2109], ["C", 0.6667, 0.6667, 0.2109], ["C", 0.8333, 0.0, 0.2109], ["C", 0.6667, 0.1667, 0.2109], ["C", 0.8333, 0.5, 0.2109], ["C", 0.0, 0.8333, 0.2109], ["C", 0.0, 0.3333, 0.2109], ["H", 0.1667, 0.6667, 0.232], ["H", 0.3333, 0.0, 0.232], ["H", 0.1667, 0.1667, 0.232], ["H", 0.3333, 0.5, 0.232], ["H", 0.5, 0.8333, 0.232], ["H", 0.5, 0.3333, 0.232], ["H", 0.6667, 0.6667, 0.232], ["H", 0.8333, 0.0, 0.232], ["H", 0.6667, 0.1667, 0.232], ["H", 0.8333, 0.5, 0.232], ["H", 0.0, 0.8333, 0.232], ["H", 0.0, 0.3333, 0.232], ["Sr", 0.1225, 0.746, 0.7219], ["B", 0.0328, 0.7809, 0.8652], ["B", 0.5552, 0.5597, 0.6489], ["O", 0.305, 0.1496, 0.9685], ["O", 0.0396, 0.014, 0.9687], ["B", 0.3956, 0.2703, 0.658], ["Sr", 0.4885, 0.1086, 0.7057], ["O", 0.1632, 0.0567, 0.9291], ["B", 0.5117, 0.9044, 0.7442], ["O", 0.8302, 0.7888, 0.9113], ["O", 0.0561, 0.5656, 0.76], ["O", 0.4071, 0.7709, 0.8935], ["O", 0.5144, 0.0308, 0.8898], ["O", 0.1167, 0.8345, 0.636], ["Sr", 0.5636, 0.6793, 0.9291], ["O", 0.5709, 0.3071, 0.9145], ["O", 0.0322, 0.1365, 0.7471], ["O", 0.3274, 0.6355, 0.5723], ["O", 0.3159, 0.7909, 0.6373], ["O", 0.2299, 0.8475, 0.6776], ["O", 0.4631, 0.9679, 0.9684], ["Sr", 0.0436, 0.7717, 0.9284], ["O", 0.7383, 0.7832, 0.7993], ["O", 0.6732, 0.8066, 0.7078], ["O", 0.9564, 0.4784, 0.5707], ["O", 0.6638, 0.6241, 0.6303], ["O", 0.3419, 0.1807, 0.5745], ["Sr", 0.3346, 0.9963, 0.6053], ["O", 0.1275, 0.8711, 0.8833], ["Sr", 0.4275, 0.7634, 0.6852], ["O", 0.8764, 0.5775, 0.7027], ["B", 0.0724, 0.0596, 0.7352], ["Sr", 0.8336, 0.6507, 0.8162], ["O", 0.8277, 0.6219, 0.5712], ["Sr", 0.7478, 0.1911, 0.596], ["O", 0.357, 0.2088, 0.6818], ["Sr", 0.6977, 0.7156, 0.7555], ["B", 0.9185, 0.5421, 0.7583], ["O", 0.8914, 0.0431, 0.6947], ["B", 0.529, 0.9199, 0.8979], ["O", 0.8234, 0.4232, 0.7412], ["Sr", 0.5926, 0.8733, 0.8079], ["O", 0.3213, 0.4538, 0.9295], ["O", 0.6244, 0.0432, 0.7406], ["B", 0.832, 0.4933, 0.5818], ["O", 0.0323, 0.3746, 0.8596], ["B", 0.5174, 0.4638, 0.7936], ["O", 0.5865, 0.0167, 0.6731], ["O", 0.7148, 0.0083, 0.6351], ["O", 0.3858, 0.8568, 0.7292], ["B", 0.3303, 0.4261, 0.9545], ["O", 0.6836, 0.8368, 0.9662], ["O", 0.1618, 0.8156, 0.5749], ["B", 0.0994, 0.52, 0.6775], ["B", 0.175, 0.0768, 0.955], ["B", 0.6364, 0.0703, 0.6492], ["O", 0.4619, 0.4939, 0.7741], ["B", 0.7782, 0.9243, 0.6998], ["O", 0.9414, 0.0037, 0.636], ["B", 0.3244, 0.4979, 0.5814], ["O", 0.6948, 0.3614, 0.9686], ["O", 0.6174, 0.1711, 0.6356], ["O", 0.1604, 0.6284, 0.9076], ["O", 0.8683, 0.6251, 0.7686], ["O", 0.6396, 0.9298, 0.9125], ["B", 0.979, 0.3015, 0.88], ["B", 0.3299, 0.8346, 0.959], ["B", 0.2933, 0.7412, 0.9108], ["O", 0.1876, 0.3714, 0.5698], ["O", 0.6781, 0.5471, 0.8987], ["Sr", 0.3411, 0.1079, 0.8939], ["O", 0.9329, 0.2349, 0.9018], ["Sr", 0.1454, 0.2059, 0.6059], ["O", 0.3596, 0.6921, 0.8169], ["O", 0.0347, 0.4975, 0.6558], ["O", 0.8337, 0.4862, 0.609], ["Sr", 0.1236, 0.5843, 0.6094], ["O", 0.3204, 0.4874, 0.6085], ["O", 0.4825, 0.6192, 0.6586], ["O", 0.9623, 0.5052, 0.9679], ["O", 0.8139, 0.4879, 0.9294], ["O", 0.4603, 0.5016, 0.5705], ["O", 0.8261, 0.6297, 0.9675], ["Sr", 0.2886, 0.5991, 0.7752], ["Sr", 0.9001, 0.7998, 0.6069], ["Sr", 0.7774, 0.4446, 0.6574], ["O", 0.8468, 0.1755, 0.9647], ["Sr", 0.8775, 0.0105, 0.9321], ["O", 0.1965, 0.8337, 0.969], ["B", 0.7992, 0.6849, 0.8935], ["O", 0.4645, 0.4866, 0.9676], ["O", 0.0043, 0.0078, 0.5741], ["B", 0.8711, 0.0795, 0.6327], ["Sr", 0.5215, 0.7527, 0.6139], ["O", 0.1658, 0.5458, 0.6991], ["O", 0.7368, 0.3177, 0.7], ["O", 0.11, 0.9793, 0.7231], ["O", 0.5178, 0.0104, 0.5743], ["B", 0.8186, 0.4938, 0.9584], ["B", 0.8098, 0.4453, 0.7141], ["Sr", 0.8599, 0.2134, 0.7288], ["Sr", 0.0735, 0.4217, 0.9357], ["O", 0.5199, 0.8101, 0.762], ["B", 0.6816, 0.4407, 0.9144], ["O", 0.6912, 0.3588, 0.571], ["O", 0.198, 0.3477, 0.9688], ["Sr", 0.1103, 0.0095, 0.671], ["O", 0.3256, 0.2001, 0.6351], ["O", 0.6804, 0.8335, 0.5747], ["O", 0.5774, 0.4346, 0.8119], ["O", 0.8772, 0.6971, 0.8712], ["O", 0.5216, 0.4119, 0.6545], ["O", 0.9391, 0.2177, 0.6234], ["B", 0.2193, 0.821, 0.6509], ["O", 0.0642, 0.7456, 0.8416], ["Sr", 0.2167, 0.6465, 0.8533], ["Sr", 0.5305, 0.389, 0.6042], ["Sr", 0.639, 0.1472, 0.9355], ["O", 0.3287, 0.6987, 0.9677], ["O", 0.3269, 0.8443, 0.9306]]}, "definitions": "The barrier for holes is the channel's valence edge less the insulator's, and that for electrons is the insulator's conduction edge less the channel's. By our own rule, the glass's valence edge passes over one filled level for every 20 anions, which in oxides usually puts it 0.2 to 0.7 eV under the highest, and with nitrogen can put it further. Its conduction edge passes over up to as many empty levels that are spread over fewer than ten atoms.", "run_times": ["r²SCAN and HSE06 on the channel's crystal (8 atoms): 8 s on 16 vCPUs (Intel Xeon).", "melt, quench and vibrations of the glass with PET-MAD, 6 runs (117 atoms): 2,378 to 2,568 s each on 4 vCPUs (AMD EPYC).", "r²SCAN relaxation of the glass in the DFT code, 6 runs (117 atoms): 240 to 799 s each on 16 vCPUs (AMD EPYC, Intel Xeon).", "levels of the glass in the DFT code, once with HSE06 and twice with dielectric-dependent PBE0, 6 runs (117 atoms): 255 to 711 s each on 16 vCPUs (AMD EPYC, Intel Xeon).", "melt and quench of the insulator on the channel with PET-MAD, 10 runs (288 atoms): 840 to 2,467 s each on 16 vCPUs (AMD EPYC, Intel Xeon).", "r²SCAN relaxation of the stack in the DFT code, 10 runs (384 atoms): 297 to 663 s each on 16 vCPUs (AMD EPYC, Intel Xeon)."]}